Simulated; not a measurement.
{"formula": "NbVFe", "space_group": "Amm2", "property": "magnetic moments under pressure", "method": {"name": "r²SCAN, from cells of slightly less and more volume with the shape and atoms relaxed, at 0 K", "program": "dft", "known_error": "In our tests of r²SCAN on three strongly magnetic metals, the net moment's fall with pressure was within 12% of the measured one in two of them, but three times too small in YFe₂, and in 29 crystals whose d ln m/d ln V was 1 or more, another meta-GGA found no magnetic order in half, and typically differed by a factor of two in the rest."}, "notes": ["The remaining notes are on the crystal's structure and ground state.", "r²SCAN puts the magnetic metals Cr, Fe and Co too low in energy beside many of their compounds, so one that has been made can seem unstable, most of all where that element is among its competing phases.", "r²SCAN can give a metal moments that are too large, or that the real one lacks, and can choose the wrong order."], "values": {"log_moment_slope_with_log_volume": 1.97, "hydrostatic_bulk_modulus_GPa": 177}, "structure": {"cell": {"a": 8.091, "b": 4.969, "c": 8.565}, "sites": [["Nb", "4c", 0.1924, 0, 0], ["Nb", "4c", 0.3112, 0, 0.3326], ["V", "2a", 0, 0, 0.4945], ["V", "2b", 0.5, 0, 0.8274], ["V", "4d", 0, 0.2486, 0.2482], ["Fe", "4c", 0.253, 0, 0.6615], ["Fe", "4e", 0.5, 0.2455, 0.0753]], "relaxed_in": "r²SCAN", "starting_structure": "a guess, made by putting other elements into another crystal's structure, and relaxing or resizing it with learned potentials"}, "ground_state": {"method": "r²SCAN", "program": "dft", "energy_above_hull_meV_per_atom": 6, "magnetic_order": "antiferromagnetic"}, "notes_on_the_results": {"notes": ["With 2% less and more volume (steps of 0.02 in ln V), and the shape and atoms relaxed, in the same magnetic order, the pressure changes by +3.68 and −3.39 GPa, which is a bulk modulus of 177 GPa. Each 1% of volume changes a by 0.33%, b by 0.34% and c by 0.33%.", "The integral of the spin density's size, which is 1.07 μB per atom, changes by −4.01% when squeezed and by +3.87% when stretched, so d ln m/d ln V is 1.97."]}, "run_times": {"this_property": ["r²SCAN relaxation in a fixed cell, 6 runs (24 atoms, 300 k-points, spin-polarised): from 2.0 min (4 steps) to 6.0 min (3 steps) on 16 vCPUs, summing to 23 min."]}}